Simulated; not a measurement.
{"material": "amorphous Sn₄₇Zn₃₀Zr₂₃ oxide", "nominal_atomic_percent": {"O": 62.96, "Sn": 17.41, "Zn": 11.11, "Zr": 8.52}, "how_its_cells_were_made": "The learned potential PET-MAD-S 1.6 cooled 6 melts of about 99 atoms (starting temperature 3800 to 4300 K) at 84 to 94 K/ps, with its pressure corrected to DFT's, to 45% of their starting temperature, and then to 300 K in a few ps. VASP, in r²SCAN+rVV10 without spin, then relaxed each glass's atoms and volume at 0 K. Springs kept the hot anions from pairing. So fast a quench leaves more disorder than a real glass has, and the composition may really crystallise or unmix.", "cell": "Number 1 of 6. One cell's values scatter about the glass's.", "atoms_in_the_cell": {"O": 61, "Sn": 17, "Zn": 11, "Zr": 8}, "structure": {"method": "A learned potential's quench, last relaxed in r²SCAN+rVV10 by our DFT code.", "cubic_cell_side_angstrom": 10.593, "positions_angstrom": {"O": [[1.69, 8.17, 4.99], [9.14, 0.07, 0.68], [0.17, 1.02, 8.71], [1.01, 6.2, 10.08], [8.5, 0.58, 3.33], [9.98, 3.04, 4.64], [0.36, 9.95, 3.33], [10.26, 0.36, 5.92], [4.22, 7.05, 6.3], [1.66, 5.93, 7.24], [5.5, 7.21, 4.11], [3.17, 3.67, 8.3], [0.66, 1.85, 2.02], [7.83, 5.53, 9.61], [6.94, 2.43, 0.08], [5.2, 4.24, 6.16], [1.72, 2.58, 10.23], [5.27, 6.02, 8.33], [8.36, 8.2, 1.35], [3.99, 0.47, 10.46], [6.58, 10.28, 0.09], [4.86, 4.45, 3.39], [10.19, 8.43, 6.8], [7.39, 3.86, 4.81], [2.58, 4.46, 5.43], [3.93, 6.06, 10.45], [6.31, 4.95, 0.97], [5.48, 1.62, 7.66], [2.61, 0.5, 7.75], [9.77, 3.15, 10.25], [7.95, 3.14, 7.54], [0.8, 4.94, 3.72], [1.5, 10.58, 0.24], [7.8, 1.13, 5.91], [2.97, 6.6, 3.05], [8.2, 0.27, 8.6], [2.19, 4.68, 1.38], [3.19, 8.6, 0.52], [8.32, 8.56, 4.14], [7.94, 3.19, 2.24], [0.81, 7.64, 1.85], [3.2, 2.51, 3.09], [3.69, 9.83, 5.47], [4.22, 3.03, 0.65], [1.81, 1.01, 5.0], [9.73, 6.12, 4.81], [6.1, 9.55, 3.08], [6.93, 9.03, 6.27], [5.55, 1.2, 2.08], [9.74, 5.85, 7.32], [3.27, 10.48, 2.47], [5.7, 7.78, 1.12], [5.5, 1.25, 4.86], [1.72, 8.69, 8.12], [9.54, 5.18, 1.44], [7.15, 6.37, 6.4], [9.78, 8.13, 9.67], [7.57, 5.88, 3.31], [4.56, 9.22, 8.34], [6.91, 7.95, 9.09], [0.36, 3.1, 7.12]], "Sn": [[7.13, 10.34, 4.65], [5.73, 7.82, 7.4], [5.96, 6.39, 10.2], [2.85, 9.72, 9.4], [6.1, 5.41, 4.73], [2.79, 4.54, 3.38], [10.55, 1.34, 0.12], [2.48, 6.73, 1.02], [10.55, 1.22, 3.98], [6.92, 7.67, 2.74], [8.72, 7.54, 5.85], [3.63, 0.83, 4.22], [8.19, 9.32, 9.92], [0.38, 7.15, 8.33], [1.77, 2.25, 8.22], [6.45, 2.63, 6.2], [8.1, 4.06, 0.33]], "Zn": [[9.33, 9.49, 2.47], [3.67, 7.88, 4.61], [8.02, 5.05, 7.76], [4.53, 0.11, 7.04], [7.6, 1.11, 1.56], [3.37, 4.28, 10.12], [1.57, 9.49, 1.91], [0.87, 6.99, 3.72], [0.53, 4.4, 0.38], [6.44, 1.23, 9.27], [9.87, 7.0, 0.71]], "Zr": [[2.83, 1.65, 1.18], [9.25, 1.49, 7.34], [5.69, 3.19, 1.96], [5.02, 9.82, 1.26], [0.52, 4.76, 5.91], [9.09, 4.48, 3.43], [3.62, 5.27, 7.08], [1.34, 9.7, 6.17]]}}, "density": {"method": "The volume that VASP's r²SCAN+rVV10 gave after the learned potential's quench.", "known_error": "It was 4% from the measured density (root mean square) in 45 oxide glasses and dense films.", "g_per_cm3": 6.21}, "thermal_conductivity": {"method": "Calculated by the harmonic theory of Allen and Feldman, in r²SCAN+rVV10 without spin, by our plane-wave PAW DFT code. That relaxed the cell's atoms again at its volume, to 0.003 eV/Å, and found its force constants by perturbation theory, at 500 eV and Γ. They were interpolated to 4×4×4 wavevectors, with the long-ranged forces of the Born charges. A mode's diffusivity sums its couplings to the others by the heat flux, and we gave that sum's delta function a Gaussian's standard deviation of 1.1 meV, which is four spacings of the lower half of the modes. The modes have Bose–Einstein statistics, and the structure is frozen at every temperature. Anharmonicity, the long free paths of sound waves, any electrons' heat and a film's interfaces are left out.", "known_error": "It usually reads low, and it failed its check on films. For about 55 bulk oxide glasses at room temperature, it gave a median 0.8 of the measured value, and 0.65 to 1.1 for eight in ten. About a quarter of those were measured as diffusivities, which we multiplied by our own heat capacities. For 19 oxide and nitride films the median was 0.8 too, but that range was 0.5 to 1.6, and it predicted the changes between one laboratory's films no better than assuming none. In–Zn and In–Ga–Zn oxides read 0.45 to 0.75, and no oxide of Hf or Zr could be checked. Other temperatures are nearly unchecked, and the cold values can be much lower still, as Si₃N₄'s was at 100 K.", "at_300_k_w_per_m_k": 0.916, "along_x_y_and_z_at_300_k_w_per_m_k": [0.944, 0.923, 0.88], "by_temperature_w_per_m_k": {"100 K": 0.472, "150 K": 0.648, "200 K": 0.77, "250 K": 0.856, "300 K": 0.916, "400 K": 0.989, "500 K": 1.03, "600 K": 1.05}}, "dielectric_response": {"method": "Perturbation theory in r²SCAN+rVV10 by our DFT code, on a shifted 2×2×2 mesh, with the ions' part from the harmonic modes at Γ. One soft mode can dominate that part in a cell.", "known_error": "These weren't themselves checked against measurements. In 356 oxide cells both constants were a median 2% above those of a method in VASP, whose static constant erred by about 25% against measured oxides. That one was 1.6 to 1.8 times too high for five of nine films with much La or Zr, and only 0.4 to 0.6 of the four highest measured constants, those of Nb₂O₅, SrTa₂O₆, LaLuO₃ and a bismuth borate.", "electronic_dielectric_constant": 4.34, "static_dielectric_constant": 15.3, "mean_born_charges_e": {"O": -2.22, "Sn": 4.16, "Zn": 2.2, "Zr": 5.06}}, "run_times": ["r²SCAN+rVV10 relaxation, perturbation theory with a field and Allen–Feldman sums in our DFT code (97 atoms): 529 s on 16 vCPUs (AMD EPYC)."]}